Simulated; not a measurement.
{"fragment": "AlH(N(CH3)2)", "formula": "AlC2H7N", "face": "γ-TiAl(110)", "about": "Part of a network of reactions for the thermal atomic layer deposition of TiAl on itself. The slab was cut from the crystal at rev-vdW-DF2's lattice (a = 2.808, c = 4.064 Å), and is 8.4 Å thick, with its lowest 57% of atoms held and Al outermost. Its indices are those of the usual four-atom cell, whose a is √2 times that one. In rev-vdW-DF2 it had the lowest surface energy, by only 1 to 3%, of 8 endings of 5 low-index faces that aren't polar, each in its smallest cell, at chemical potentials midway between those of the film's equilibria with its two neighbouring solids. In rev-vdW-DF2's tests of this slab with Cl, CO and an adatom, a finer k-mesh than the energies' moved an energy of adsorption by up to 0.02 eV (1.3%), a wider cell (where the site was the same) by 0.02 eV (1.4%), and more held layers by 0.09 eV (6.0%), where the percentages are of those energies' mean size. The film is taken to be this form of the crystal, though it may grow in another, or be amorphous. The clean slab has no moment in rev-vdW-DF2, but r²SCAN+rVV10 has a magnetic state that is 5 meV an atom lower, which isn't used.", "method": "Plane-wave PAW DFT. rev-vdW-DF2 made the structures and vibrations, from starts that learned potentials proposed, and r²SCAN+rVV10, optB88-vdW and RPBE are single points on those structures. optB88-vdW is close kin to rev-vdW-DF2, so their agreement shows little, and RPBE has no dispersion, so it binds large fragments too weakly. A star marks what is adsorbed. Each fragment is alone in its cell on a clean face, where a film that grows is crowded and rough. Energies are electronic, with no zero-point energy unless they say so. The slab is Al48Ti36, with its lowest 48 atoms held, in a cell of 1.37 nm² by 27.5 Å, with a dipole correction. Its k-mesh is 2×2 shifted for structures and 3×3 for energies, which are extrapolated from a Gaussian smearing of 0.2 eV. Each energy had a search for lower electronic states. rev-vdW-DF2's also tested for a magnet, and the other methods have spin only where it found one. Free molecules and solids were relaxed in rev-vdW-DF2 too, in cells and meshes of their own, and each method has one cutoff for them and the slab. Atoms count as bonded within 1.22 times the sum of their covalent radii plus 0.1 Å, and hollows of different stacking aren't told apart. Wavenumbers are with the slab held still, so by the reduced mass the stretch of a bond to one of its atoms is too low, by up to about half where that atom is much the lighter.", "search": "The learned potential PET-MAD relaxed 112 starts, which were made by docking it at random sites. It then tried 64 changes to the lowest. Another learned potential relaxed 144 more starts. DFT relaxed 4 of the proposed structures.", "known_errors": ["Against 9 binding energies of H, O and small molecules on Ru, Rh and Ir, derived from measurements, the mean absolute error was 0.33 eV (29% of the mean size) in rev-vdW-DF2, 0.49 (43%) in r²SCAN+rVV10, 0.33 (29%) in optB88-vdW and 0.29 (25%) in RPBE. In rev-vdW-DF2, all of them were too strong. RPBE's error is mostly that of NH₃ and two alkanes, which it binds too weakly or not at all. In rev-vdW-DF2, 7 differences between them of over 0.2 eV (0.61 on average) were 25% off, and 100% had the right sign. So rev-vdW-DF2 missed our pass mark (0.2 eV and 25%, with differences under 50% off and 85% right in sign). Trends between faces are barely tested. No measured case had a halogen, a precursor or a large ligand, or was on Mo or a compound.", "In all 26 whole reactions that were checked against tabulated enthalpies (of metal halides, carbonyls and RuO₄), all four methods put the way from the gaseous precursor to the film too far uphill, by a mean 1.6 to 1.9 eV a molecule (47% to 57% of the mean size). Their spread doesn't show this error, and how it's shared among the steps is unknown.", "A random 75 early fragments were searched again, about three times as hard and from another seed. In rev-vdW-DF2 that found a state over 0.1 eV lower (3% of a mean formation energy) in 6 of them, by at most 0.8 eV. The larger ones among them had had about 50 to 65 starts on PET-MAD, where later ones have 112."], "first_starts_that_became_something_else_on_PET-MAD": {"Al(N(CH3)2)* + H*": 18}, "formation_energy_eV": {"reaction": "Al(solid) + 2 CH4(g) + NH3(g) → AlH(N(CH3)2)* + 2 H2(g)", "rev-vdW-DF2": 0.21, "r²SCAN+rVV10": 0.35, "optB88-vdW": 0.05, "RPBE": 1.32, "range": "1.27 eV, 263% of their mean size (0.30 eV without RPBE)", "signs": "agree"}, "in_rev-vdW-DF2": {"bonded": "Al to 4 Al and 1 Ti; N to 1 Al", "bonds_to_the_slab_Å": {"Al1–Ti(s)": [2.69], "Al1–Al(s)": [2.78, 2.83, 2.94, 2.98], "N6–Al(s)": [2.0]}, "own_bonds_Å": {"Al1–N6": 2.0, "C2–N6": 1.48, "N6–C7": 1.48, "Al1–H11": 1.61}, "bader_charge_e": -0.52, "bader_charges_e": {"Al1": 1.11, "C2": 0.29, "N6": -1.51, "C7": 0.29}, "work_function_eV": {"clean": 4.29, "with_it": 4.08}, "d_band_centre_of_the_bonded_atoms_when_clean_eV": 1.13, "largest_move_of_a_slab_atom_Å": 0.23, "poses_and_their_eV_above_it_on_the_structures_mesh": [["Al to 4 Al and 1 Ti; N to 1 Al", 0.0], ["Al to 4 Al and 1 Ti; N to 1 Al; H to 1 Al", 0.19], ["Al to 2 Al and 2 Ti; N to 1 Al; H to 1 Ti", 0.36], ["Al to 3 Al and 1 Ti; H to 1 Al", 0.5]], "structure_Å": "Al1 0.00 0.00 1.39; C2 -2.41 0.53 2.96; H3 -1.92 0.19 3.89; H4 -2.84 -0.35 2.45; H5 -3.24 1.21 3.22; N6 -1.44 1.21 2.08; C7 -0.89 2.38 2.78; H8 -0.41 2.07 3.73; H9 -1.69 3.11 3.03; H10 -0.14 2.89 2.16; H11 0.64 -0.62 2.73; Ti(s) 0.08 0.01 -1.30; Al(s) -1.98 -1.42 -0.05; Al(s) 2.22 -1.38 -0.03; Al(s) -2.04 1.47 0.19; Al(s) 2.18 1.40 0.01"}, "run_times": ["a search for a fragment's poses with the learned potential PET-MAD (95 atoms): 802 s on 16 vCPUs (AMD EPYC).", "relaxations with a learned potential, and not DFT (95 atoms): 25 s on one shared H100.", "rev-vdW-DF2 relaxation of a slab, 5 runs (84 to 95 atoms): 24 to 624 s each on 16 vCPUs (AMD EPYC, Intel Xeon).", "rev-vdW-DF2 single point on a slab, with a search for lower electronic states, 3 runs (84 to 95 atoms): 22 to 1,259 s each on 16 vCPUs (AMD EPYC, Intel Xeon).", "r²SCAN+rVV10 single point on a slab, with a search for lower electronic states, 2 runs (84 to 95 atoms): 122 to 186 s each on 16 vCPUs (AMD EPYC).", "optB88-vdW single point on a slab, with a search for lower electronic states, 2 runs (84 to 95 atoms): 37 to 81 s each on 16 vCPUs (AMD EPYC, Intel Xeon).", "RPBE single point on a slab, with a search for lower electronic states, 2 runs (84 to 95 atoms): 27 to 60 s each on 16 vCPUs (AMD EPYC).", "rev-vdW-DF2 force constants of an adsorbate by finite differences in the DFT code, 2 runs (95 atoms): 576 to 701 s each on 16 vCPUs (AMD EPYC)."]}